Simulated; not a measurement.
{"formula": "Ga4Sb3As", "space_group": "P-43m", "property": "thermal expansion", "method": {"name": "the quasi-harmonic approximation to first order (Grüneisen's relation), by finite displacements in r²SCAN+rVV10", "program": "The DFT code for the forces and stresses, with our own scripts for the phonons and their sums", "known_error": "In our test of r²SCAN on 31 insulators without moments, mostly simple and all bonded in three dimensions, the mean coefficient near 300 K was typically 9% from the measured one, and nine in ten were within 20%."}, "notes": ["The phonons are frozen waves at 5 special wavevectors, in supercells of up to 32 atoms, with the crystal pulled and pushed by up to 0.8%.", "The modes and the stiffness are kept as at 0 K, so above 300 K a real crystal's coefficient usually rises further than these do.", "The full quasi-harmonic approximation, which lets the crystal soften as it swells and here, as a simplification, takes each frequency as a straight line in the strain, is no surer than the first order.", "The listed modes are at the volume of 0 K, and their Grüneisen parameters are for pressure from all sides. A single mode's is less sure than a group's, above all at a low frequency.", "Left out are defects, melting and other changes of phase, and any anharmonicity beyond the modes' shift with strain.", "A mean coefficient is over the directions, and at one temperature unless a range is named. The bulk moduli are Reuss's bound. Those at 0 and 300 K are the static lattice's at those temperatures' volumes, so they have only the softening that comes from swelling. The modes are grouped by frequency, and their Grüneisen parameters are weighted by heat capacity. Those, the thermal pressures and any compliances are at the volume of 0 K with zero-point motion, and the mean coefficient is the thermal pressure over three times the modulus there.", "Wavevectors q are in the reciprocal axes of the conventional cell.", "The values leave out spin–orbit coupling.", "The remaining notes are on the crystal's structure and ground state.", "With spin–orbit coupling a gap in r²SCAN+rVV10 is usually too narrow, so it needn't be nearer the real one than the gap without."], "caution": "The crystal's structure or ground state is in some doubt; see the notes after the results.", "structure": {"cell": {"a": 5.993}, "sites": [["Ga", "4e", 0.241, 0.241, 0.241], ["Sb", "3c", 0, 0.5, 0.5], ["As", "1a", 0, 0, 0]], "relaxed_in": "r²SCAN+rVV10", "starting_structure": "an ordered model of a disordered alloy, made by putting other elements into a structure from the Materials Project or the Crystallography Open Database and relaxing it with the learned potential PET-OMat"}, "values": {"mean_linear_expansion_at_300_K_1e-6_per_K": 6.8, "mean_linear_expansion_by_temperature_1e-6_per_K": {"100 K": 3.6, "200 K": 6.1, "300 K": 6.8, "400 K": 7.0, "500 K": 7.2, "700 K": 7.3, "1000 K": 7.4, "1300 K": 7.4}, "mean_linear_expansion_from_300_to_1000_K_1e-6_per_K": 7.2, "fully_quasi_harmonic_expansion_at_300_K_1e-6_per_K": 7.0, "mean_gruneisen_parameter_at_300_K": 0.82, "mean_frequency_by_third_of_the_modes_cm-1": {"lowest": 65, "middle": 171, "highest": 226}, "gruneisen_parameter_by_third_of_the_modes": {"lowest": -0.2, "middle": 1.2, "highest": 1.5}, "part_of_mean_expansion_by_third_of_the_modes_1e-6_per_K": {"lowest": -0.5, "middle": 3.4, "highest": 3.9}, "thermal_pressure_at_300_K_MPa_per_K": 1.2, "zero_point_swelling_percent_of_volume": 0.34, "volume_at_300_K_Å3_per_atom": 27.1, "density_at_300_K_g_per_cm3": 5.51, "static_bulk_modulus_GPa": 59, "bulk_modulus_at_0_K_GPa": 58, "bulk_modulus_at_300_K_GPa": 58, "heat_capacity_at_constant_pressure_at_300_K_J_per_K_mol_atoms": 23.8, "specific_heat_at_300_K_J_per_g_K": 0.264, "calculated_wavevectors": [{"at": "q = (1/4, 0, 0)", "percent_of_zone": 12.5, "modes_as_cm-1_and_gruneisen_parameter": [[36, 0.3], [36, 0.3], [56, 1.3], [61, -1.1], [61, -1.1], [72, -0.5], [72, -0.5], [74, -0.6], [77, -0.5], [154, 1.2], [164, 1.3], [164, 1.3], [196, 1.22], [202, 1.1], [215, 1.6], [215, 1.6], [216, 1.61], [218, 1.62], [219, 1.52], [219, 1.52], [226, 1.13], [232, 1.5], [232, 1.5], [245, 1.24]]}, {"at": "q = (1/4, 1/4, 0)", "percent_of_zone": 25.0, "modes_as_cm-1_and_gruneisen_parameter": [[38, -0.1], [52, 0.4], [63, -1.1], [69, -0.4], [72, -0.2], [73, -0.2], [74, -0.2], [80, 1.0], [90, 0.1], [145, 1.2], [148, 1.2], [160, 1.3], [193, 1.28], [205, 1.34], [209, 1.35], [215, 1.59], [217, 1.54], [218, 1.53], [220, 1.39], [221, 1.47], [224, 1.43], [232, 1.59], [232, 1.47], [241, 1.31]]}, {"at": "q = (1/2, 1/4, 0)", "percent_of_zone": 25.0, "modes_as_cm-1_and_gruneisen_parameter": [[58, -0.1], [59, -0.1], [68, 0.1], [69, 0.1], [72, -0.1], [73, -0.1], [88, 0.1], [90, 0.1], [109, 1.2], [119, 1.1], [147, 1.2], [150, 1.2], [190, 1.42], [193, 1.3], [213, 1.47], [214, 1.47], [216, 1.53], [218, 1.48], [220, 1.47], [221, 1.51], [227, 1.21], [231, 1.61], [232, 1.61], [239, 1.33]]}, {"at": "q = (1/2, 1/4, 1/4)", "percent_of_zone": 25.0, "modes_as_cm-1_and_gruneisen_parameter": [[50, -0.8], [54, -0.6], [61, -0.1], [64, 0.1], [66, -0.4], [68, -0.1], [80, 0.1], [84, 0.2], [125, 1.0], [134, 1.1], [148, 1.0], [154, 1.0], [194, 1.51], [197, 1.41], [213, 1.43], [216, 1.44], [217, 1.52], [219, 1.42], [221, 1.43], [222, 1.47], [224, 1.28], [232, 1.6], [232, 1.56], [237, 1.39]]}, {"at": "q = (1/2, 1/2, 1/4)", "percent_of_zone": 12.5, "modes_as_cm-1_and_gruneisen_parameter": [[50, -0.9], [53, -0.8], [56, -0.8], [56, -0.8], [63, -0.1], [67, 0.0], [67, 0.0], [69, 0.0], [139, 0.8], [153, 0.9], [153, 0.9], [153, 1.0], [202, 1.5], [204, 1.51], [206, 1.43], [206, 1.43], [219, 1.45], [222, 1.32], [222, 1.43], [222, 1.43], [226, 1.35], [232, 1.58], [232, 1.58], [237, 1.48]]}]}, "ground_state": {"method": "r²SCAN+rVV10", "program": "dft", "energy_above_hull_meV_per_atom": 24, "magnetic_order": "none"}, "notes_on_the_results": {"notes": ["As a check, a set that samples the zone more coarsely (2 special wavevectors, in supercells of up to 32 atoms) gives a mean coefficient of 6.8 × 10⁻⁶/K and a mean Grüneisen parameter of 0.82. Both sets were chosen by the learned potentials PET-OMAD and PET-MAD, which give 7.3 and 8.1 × 10⁻⁶/K for the mean coefficient, on structures that the potentials relaxed and DFT didn't.", "In the coarser set of wavevectors, the Grüneisen parameters of the groups of modes differ by up to 0.02, and their mean frequencies by up to 1%.", "Modes with a negative Grüneisen parameter cancel 10% of what the rest adds to the mean coefficient. In the coarser set that share is 10%.", "In DFT the crystal has no imaginary mode at the wavevectors that were calculated for these numbers, near the volume that zero-point motion gives it. The electrons are smeared by 0.25 eV, which can hide an instability that comes from states near the Fermi level. The crystal is stable throughout the zone in the learned potentials PET-OMAD, PET-MAD and PET-OMat, on structures that the potentials relaxed and DFT didn't.", "A separate calculation of its harmonic spectrum, by frozen waves, found no imaginary mode at its own wavevectors.", "The remaining notes are on the crystal's structure and ground state.", "In r²SCAN+rVV10, a gap as narrow as this crystal's is often half the real one, or less."]}, "run_times": {"this_property": ["The learned potential PET-OMAD, relaxation, and quasi-harmonic phonons in supercells (8-atom unit cell): 52 s on 4 vCPUs (AMD EPYC).", "The learned potential PET-MAD, relaxation, and quasi-harmonic phonons in supercells (8-atom unit cell): 78 s on 4 vCPUs (AMD EPYC).", "The learned potential PET-OMat, relaxation, and quasi-harmonic phonons in supercells (8-atom unit cell): 53 s on 4 vCPUs (AMD EPYC).", "r²SCAN+rVV10 single point, 8 runs (8 atoms, 500 k-points): 20 to 27 s each on 4 vCPUs (AMD EPYC), summing to 3.2 min.", "r²SCAN+rVV10 single point, 58 runs (32 atoms): from 24 s (32 k-points) to 59 s (48 k-points) on 16 vCPUs (AMD EPYC), summing to 39 min.", "Together these used 11 vCPU-hours."]}}